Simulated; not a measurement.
{"formula": "La4YAu5", "space_group": "P4/mmm", "property": "optical response and colour of a metal", "method": {"name": "r²SCAN", "program": "dft", "known_error": "In our tests on 21 metals, its reflectance near 633 nm missed the measured one by 4 percentage points in the median, but by 19 to 28 in copper, TiN and AuAl₂, and in an earlier test by 38 in VN."}, "notes": ["The spectrum is that of independent particles, without local fields or spin–orbit coupling. The free electrons' damping isn't calculated, but taken as 0.1 eV. The transitions between bands are smeared by 0.1 eV, and their lifetimes, which would smooth peaks and dips, are left out.", "A reflectance is a flat surface's at normal incidence, and the colour is that of its mirror reflection in daylight. They and ε are means over polarisations. The film is free-standing and has that mean ε, and the sunlight is AM1.5G. The sphere is far smaller than the wavelength, and a value for a range is a mean over photon energy. The dip is the lowest clear local minimum from 390 to 750 nm, and its place is only rough.", "r²SCAN puts the filled d bands of Au too high, so any transitions from them begin too low, in a true metal by some tenths of an eV. r²SCAN misplaces the f levels of La, so the transitions from or to them are unreliable.", "The lowest plasmon is taken as the first energy at which ε₁ rises through zero with an ε₂ under 2, or under 5 if that zero is sharp. The strongest peak of energy loss can lie far higher. Over 8 eV ε₁ often grazes zero, so the plasmon can be many eV wide, and another zero could have counted. Its energy hasn't been tested against measurement."], "values": {"unscreened_plasma_energy_of_free_electrons_eV": 4.88, "least_unscreened_plasma_energy_over_polarisations_eV": 3.86, "polarisation_of_plasmon_and_onset": "across c", "lowest_plasmon_eV": 11.83, "interband_onset_eV": null, "reflectance_percent": {"450 nm": 46, "550 nm": 67, "633 nm": 56, "650 nm": 56}, "permittivity_at_633_nm": {"ε1": -4.5, "ε2": 16}, "dip_in_reflectance": {"wavelength_nm": 690, "reflectance_percent": 56}, "interband_ε2": {"0.5 eV": 44, "0.75 eV": 32, "1 eV": 28, "1.25 eV": 19, "1.5 eV": 13, "2 eV": 16, "3 eV": 4.0, "5 eV": 9.2}, "plasmonic_quality_−ε1/ε2_at_633_nm": 0.28, "colour_CIELAB": {"L*": 83, "a*": -12, "b*": 16, "C*": 20}, "sunlight_absorbed_by_an_opaque_piece_percent": 37, "daylight_through_a_10_nm_film_percent": 34, "width_of_hyperbolic_range_eV": 0.0, "absorption_of_a_small_sphere_in_water_um2_per_um3": {"400 to 700 nm": 33, "700 to 1350 nm": 6.9}, "mean_interband_ε2_from_800_to_2500_nm": 26}, "structure": {"cell": {"a": 3.728, "c": 18.734}, "sites": [["La", "2g", 0, 0, 0.1944], ["La", "2g", 0, 0, 0.3982], ["Y", "1a", 0, 0, 0], ["Au", "1d", 0.5, 0.5, 0.5], ["Au", "2h", 0.5, 0.5, 0.0869], ["Au", "2h", 0.5, 0.5, 0.2967]], "relaxed_in": "r²SCAN", "starting_structure": "a calculated one from the Alexandria database"}, "ground_state": {"method": "r²SCAN", "program": "dft", "energy_above_hull_meV_per_atom": 65, "magnetic_order": "none"}, "notes_on_the_results": {"notes": ["The free electrons' plasma energy is 4.88 eV (5.3 across c and 3.9 along c). The plasmon is given for light polarised across c, where the crystal conducts best. That polarisation's ε₁ first rises through zero at 3.07 eV, but with an ε₂ of 3.8 that is too damped to count as a plasmon. With such a loss a zero counts only if its width is under a fifth of its energy, and this one's width is 0.65 eV. The lowest zero that is sharp, or has little loss, is the plasmon at 11.83 eV.", "Up to 8 eV, the mean ε₂ of the transitions between bands has a local peak of 11 at 4.7 eV. For light polarised across c, the ε₂ of the transitions between bands is already over 1 at 0.3 eV, the lowest energy that is looked at, so no onset is given. A clear window, in which it stays under 1 just above the plasmon, is looked for only where the plasmon lies under 5 eV.", "Between 0.5 and 5 eV, a small sphere of it in water absorbs with its most prominent peak at 2.88 eV, where its cross-section for each volume is 58 μm² per μm³ and ε is −2.0 + 4.4i for the polarisation that absorbs most. The sphere's plasmon needs ε₁ near −3.5 and a small ε₂.", "From 5.72 eV to 5.78 eV, ε₁ is negative for one polarisation and positive for another. But to count as hyperbolic it has to be larger in size than ε₂ in both, and no such range is 0.05 eV wide. Within that stretch it comes nearest at 5.75 eV, where ε is −0.12 + 8.0i across c and 0.14 + 8.0i along c."]}, "run_times": {"this_property": ["r²SCAN single point with independent-particle optics (10 atoms, 256 k-points, 128-point k-mesh for the optics, 205 bands, k·p interpolation between the k-points): 3.2 min on 4 vCPUs (AMD EPYC)."]}}